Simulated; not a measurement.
{"formula": "TcBr3", "space_group": "Pmmn", "property": "lattice thermal conductivity", "of": {"temperature_K": 600}, "method": {"name": "the phonons' Boltzmann equation with three-phonon, four-phonon and isotope scattering but none by spins, and wave-like tunnelling between branches, on forces from r²SCAN+rVV10", "program": "The DFT code, phono3py 4.13 and FourPhonon 1.3, with our own scripts for the force constants", "known_error": "Our test against measurement left out runs that failed such a check."}, "notes": ["An element's sites are numbered in the order in which the structure lists them.", "Tc is taken as one isotope, and the defects that radioactive decay leaves in a real crystal, which lower its conductivity, are left out.", "Wavevectors q are in the reciprocal axes of the conventional cell.", "The remaining notes are on the crystal's structure and ground state.", "A real form can lie above another if it is made at high pressure or temperature. DFT can also misrank two forms, as r²SCAN puts rutile above anatase, and hcp Co above bcc.", "Without a U, the gap in r²SCAN+rVV10 of a compound with moments on an open d shell can be several times too narrow.", "r²SCAN+rVV10 can choose the wrong magnetic order, or give one to a crystal that really has none."], "caution": "Some of these results are doubtful; see the notes after them.", "values": {"conductivity_W_per_m_K": null}, "structure": {"origin_choice": 2, "cell": {"a": 6.026, "b": 11.197, "c": 6.47}, "sites": [["Tc", "4f", 0.023, 0.25, 0.242], ["Br", "2a", 0.25, 0.25, 0.9167], ["Br", "2b", 0.25, 0.75, 0.4559], ["Br", "4e", 0.25, 0.0869, 0.404], ["Br", "4e", 0.25, 0.599, 0.9086]], "relaxed_in": "r²SCAN+rVV10", "starting_structure": "a measured one from the Crystallography Open Database"}, "ground_state": {"method": "r²SCAN+rVV10", "program": "dft", "energy_above_hull_meV_per_atom": 31, "magnetic_order": "antiferromagnetic"}, "notes_on_the_results": {"notes": ["The conductivity isn't settled, since the fitted force constants miss the harmonic forces by 18.1%, where the limit is 15%. That is a failure of the fit, which in a magnet or a metal can come of the electrons changing their state as the atoms move.", "The fitted force constants miss the cubic forces by 28.1%, where the limit is 25%. That is a failure of the fit, which in a magnet or a metal can come of the electrons changing their state as the atoms move. The solution itself came to 1.50 W/(m K), as a mean over directions. That and the figures below may be far off, and count as no values. The force constants were fitted to the forces in 46 randomly displaced supercells, with Born charges found by perturbation theory with PBEsol+U, on the crystal as relaxed in that, with a U of 3.5 eV on Tc.", "By direction, the solution came to 3.83 W/(m K) along a, 0.36 along b and 0.32 along c. Across weak bonds the value is the least sure: in three layered crystals, other random supercells moved it by 11 to 24%, and the ratio of the best direction to the worst by up to 37%.", "The forces are those of the antiferromagnetic state that was calculated, at 0 K. Its spins then have less symmetry than the crystal, so the fit averages the force constants over their domains, and misses the harmonic forces by 18.1%. Heat that the spins carry is left out, and so is their scattering of phonons. That scattering would lower the lattice's part, above all where the spins are disordered. In our test at 300 K, MnF₂, MnO and MnTe, and NiO and Fe₂O₃ with a U, came out at 0.7 to 1.4 times their measured conductivities, but Cr₂O₃ at 3.4 times.", "The heat capacity is 1.50 MJ/(m³ K). In displacements as large as classical thermal motion's, the cubic forces are 28% of the harmonic ones. The strongest bonds set that figure, which says little of a loosely held atom. Over all the modes, most of which carry little heat, the phonons' widths are on average 4.8% of their frequencies. Four-phonon collisions make 20% of the scattering of those that carry the heat.", "Half of the heat is carried by phonons below 40 cm⁻¹, and nine tenths below 112, in a spectrum that reaches 268 and whose widest gap runs from 137 to 161. Half is carried by free paths of over 8.8 nm, in modes that hold 2.8% of the heat capacity. Half is carried by phonons that are faster than 2.0 km/s, and half by those that live longer than 3.9 ps. These medians follow whichever modes still carry the heat, so more scattering can raise them. Those figures are of the mean over directions. In the worst one, half of the heat is carried by modes that hold 0.66% of the heat capacity, and the carriers' velocities have a median component that way of 0.86 km/s, and their lifetimes a median of 5.8 ps. In the best, those are 2.0%, 2.5 km/s and 3.0 ps.", "By frequency, in steps of 20 cm⁻¹ from zero, the shares of the heat are 13, 39, 19, 12, 4, 5, 1, 0, 2 and 1%, with 4% above 200. By branch, counted from the lowest at each wavevector, the first 6 carry 13, 13, 15, 10, 6 and 6%, and the other 42 together 39%.", "These are the 8 modes with the largest shares of the heat on this mesh of 495 wavevectors, each with its number of equivalent wavevectors, its frequency, speed and lifetime, and their joint share: branch 3 at q = (1/11, 0, 1/9), ×4, 20 cm⁻¹, 3.6 km/s, 15 ps, 2.0%; branch 3 at q = (1/11, 1/5, 0), ×4, 21 cm⁻¹, 3.4 km/s, 17 ps, 1.9%; branch 2 at q = (1/11, 1/5, 2/9), ×8, 20 cm⁻¹, 3.1 km/s, 11 ps, 1.6%; branch 3 at q = (1/11, 1/5, 1/9), ×8, 22 cm⁻¹, 2.7 km/s, 12 ps, 1.5%; branch 3 at q = (1/11, 0, 0), ×2, 19 cm⁻¹, 3.8 km/s, 17 ps, 1.2%; branch 4 at q = (1/11, 1/5, 1/9), ×8, 25 cm⁻¹, 2.7 km/s, 11 ps, 1.1%; branch 3 at q = (1/11, 2/5, 1/9), ×8, 24 cm⁻¹, 2.7 km/s, 11 ps, 1.1%; branch 1 at q = (1/11, 2/5, 1/3), ×8, 23 cm⁻¹, 2.9 km/s, 8.5 ps, 1.0%. The modes nearest Γ also stand for the longer waves that the mesh misses, so their shares, and those of the lowest frequencies, depend on the mesh. The four-phonon rates are sampled at random, so the lifetime and share of a mode that is scattered mostly that way can be far off.", "It would be 33% higher without four-phonon scattering, the same with one isotope of each element, and 12% lower by relaxation times, which treat every collision as resisting the flow. Tunnelling between modes gives 9% of it, or 0.13 W/(m K), which is left out of the shares of the heat above. Our own correction for the longest sound waves, which phono3py's mesh samples poorly, gives 4% of the conductivity. In grains of 100 nm, whose walls scatter every phonon, it is 1.33 W/(m K), or 89% as much. That includes 0.13 W/(m K) of tunnelling, which was calculated again with the walls' scattering added to the modes' widths. Of the heat in those grains, tunnelling aside, half is carried below 41 cm⁻¹ and nine tenths below 121, and the lowest three branches carry 36%. With tunnelling, the conductivity within such a grain is 3.38 W/(m K) along a, 0.31 along b and 0.29 along c. Tunnelling isn't calculated again for the mean values without four-phonon scattering and with one isotope of each element, but is held at 0.13 W/(m K).", "By the fitted force constants, the lowest optical mode at Γ is 18 cm⁻¹, moving the atoms mostly along a, with 71% of its kinetic energy on Br (23% on Br4 and 21% on Br3) and 29% on Tc; and the lowest mode of the waves that double the cell, at q = (0, 1/2, 0), is 13 cm⁻¹, moving the atoms mostly along a, with 71% of its kinetic energy on Br (23% on Br4 and 23% on Br3) and 29% on Tc. Under 40 cm⁻¹ the fit can be off by tens of cm⁻¹, and can hide a weak instability. A mode can be low because its atoms are heavy, so these shares needn't show which atom is held most loosely.", "At 600 K its phonons are strongly damped. Heat then also shifts their frequencies, which is left out, and can change the value by a third or more.", "A separate calculation of its harmonic spectrum, by frozen waves, found no imaginary mode at its own wavevectors.", "The remaining notes are on the crystal's structure and ground state.", "Another structure of this formula, one built by analogy with a form of TcCl₃, in space group R-3m, lies 22 meV per atom below the crystal.", "In its magnetic order, a distortion shifts atoms by up to 0.04 Å, which is averaged out in the structure that is given."]}, "run_times": {"this_property": ["Drawing of randomly displaced supercells: 2 s on 4 vCPUs (AMD EPYC).", "r²SCAN+rVV10 single point, 50 runs (spin-polarised): from 4.0 min (96 atoms, 2×2×2 k-mesh) to 26 min (160 atoms, 12 k-points) on 16 vCPUs (AMD EPYC), summing to 9.4 h.", "PBEsol+U single point, 2 runs (32 atoms, 12 k-points, spin-polarised): 23 to 37 s each on 4 vCPUs (AMD EPYC).", "PBEsol+U search for the lowest filling of the orbitals (32 atoms, 9 k-points, spin-polarised, light settings): 3.2 min on 4 vCPUs (AMD EPYC).", "PBEsol+U relaxation, 3 runs (32 atoms, spin-polarised): from 18 s (45 k-points, 2 steps) to 92 s (12 k-points, 16 steps) on 16 vCPUs (AMD EPYC), summing to 2.9 min.", "PBEsol+U single point with band energies, 2 runs (32 atoms, 45 k-points, spin-polarised): 56 s (bands at 35 k-points) and 75 s (bands at 58 k-points) on 16 vCPUs (AMD EPYC).", "PBEsol+U DFPT permittivity and Born charges with their ground state (32 atoms, 18 k-points, 144-point k-mesh for the field's response in a reduced basis, spin-polarised): 17 min on 32 vCPUs (AMD EPYC).", "phono3py and FourPhonon, phonon Boltzmann transport with three-phonon scattering and randomly sampled four-phonon processes, after a fit of force constants to given forces (16 atoms, 495 three-phonon q-points): 2.6 min on 16 vCPUs (AMD EPYC).", "Together these used 161 vCPU-hours."]}}